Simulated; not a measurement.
{"formula": "K2MnF5", "space_group": "C2/c", "property": "magnetic ground state among collinear orders", "method": {"name": "r²SCAN+U (U = 1.7 eV on Mn)", "program": "dft", "known_error": "On oxides and halides with a U in our tests, it told rightly whether a magnet has a net moment or is an antiferromagnet in 158 of 184, missed measured ordered moments by 0.3 μB on average, and gave an order to 10 of 11 that really have none. Its competing phases and elements may have used any of our builds. Put on one zero, their energies agreed within 0.13 meV per atom in nine of ten, but about one magnetic run in fifty ended in another state."}, "notes": ["The moments are spins alone, and a site's is that within a sphere whose radius is about 0.4 of its atom's shortest bond.", "In our tests on five chlorides and bromides, the gap in r²SCAN with a U was up to 1.5 eV too narrow. We have tested no fluoride, whose gap may be several eV too narrow."], "caution": "Some of these results are doubtful; see the notes after them.", "structure": {"cell": {"a": 11.673, "b": 5.738, "c": 8.243, "beta": 110.03}, "sites": [["K", "8f", 0.1638, 0.4608, 0.3318], ["Mn", "4a", 0, 0, 0], ["F", "4e", 0, 0.102, 0.25], ["F", "8f", 0.1177, 0.2333, 0.589], ["F", "8f", 0.1253, 0.2131, 0.0316]], "relaxed_in": "r²SCAN+U (U = 1.7 eV on Mn)", "starting_structure": "a calculated one from the Alexandria database"}, "values": {"magnetic_order": "antiferromagnetic", "kind_of_order_is_decided_in_this_method": true, "net_moment_μB_per_formula_unit": 0.0, "site_moments_μB": {"Mn": [3.29, -3.29]}, "list_of_orders": [{"order": "spins opposed in all of the Mn–Mn pairs at 4.12 Å, all at 5.74 Å, half at 6.50 Å and half at 6.54 Å", "energy_meV_per_magnetic_atom": -25}, {"order": "the ground state's order (spins opposed in all of the Mn–Mn pairs at 4.12 Å, none at 5.74 Å, none at 6.50 Å and all at 6.54 Å)", "energy_meV_per_magnetic_atom": -25}, {"order": "spins opposed in all of the Mn–Mn pairs at 4.12 Å, none at 5.74 Å, all at 6.50 Å and none at 6.54 Å", "energy_meV_per_magnetic_atom": -25}, {"order": "spins opposed in half of the Mn–Mn pairs at 4.12 Å, none at 5.74 Å, none at 6.50 Å and half at 6.54 Å", "energy_meV_per_magnetic_atom": -12.7}, {"order": "parallel spins", "energy_meV_per_magnetic_atom": 0}]}, "ground_state": {"method": "r²SCAN+U", "program": "dft", "energy_above_hull_meV_per_atom": 0}, "notes_on_the_results": {"notes": ["By their coarse meshes of k-points, the list's energies can be several meV off.", "Spins are opposed in all of the Mn–Mn pairs at 4.12 Å and in none at 5.74 Å. The spins form alternating (001) layers, 3.9 Å apart. The pairs that F bridges at over 140° are Mn–F–Mn at 4.12 Å (148°), all opposed.", "This is the lowest state found from eight collinear starts. The list's distances and energies, per Mn, are from rougher runs with fewer k-points, on the structure relaxed from parallel spins. With the full k-points, and relaxed only where that promised a gain, this state lies 25 meV per Mn below parallel spins. Relaxing this order promised next to no gain, so its structure is the one to which the parallel start relaxed. The list leaves out further states, from −12.7 up.", "The electrons with a U may settle in several states, and this is the lowest that a search found in this cell."]}}